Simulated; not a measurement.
{"formula": "C13H8AuN3S2", "space_group": "C2", "property": "refractive index and optical absorption", "method": {"name": "r²SCAN+rVV10 by independent particles, moved to HSE06's gap, without excitons, local fields, phonons or spin–orbit coupling", "program": "dft", "known_error": "In our tests on three crystals of molecules or rare-gas atoms the refractive index was 6 to 9% too high, partly because their relaxed cells are denser than the measured ones."}, "notes": ["Local fields, which are strong in a molecule or a molecular ion, would lower the index most along its bonds, and can halve the birefringence. If p, d or f levels of Au form a band edge, spin–orbit coupling mixes them, which can brighten a weak or forbidden transition, though not one that parity forbids, and can shrink the spread between polarisations.", "The onsets rest on HSE06's gap, which is too narrow in such crystals, and leave out excitons, which lower a real edge and so take back much of that error, or reverse it. In our two tests, that gap lay 0.3 and 0.4 eV above the measured edge of absorption.", "Coordinates of k are in the reciprocal axes of the conventional cell.", "The remaining notes are on the crystal's structure and ground state.", "In a crystal of molecules, the gap in r²SCAN+rVV10 was typically 35 to 45% narrower than by G₀W₀ in our tests."], "values": {"refractive_index_at_long_wavelengths": 2.0, "electronic_permittivity": 3.98, "refractive_index_at_589_nm": 2.09, "refractive_index_at_589_nm_by_polarisation": {"along a": 1.85, "perpendicular to the ab plane": 2.18, "along b": 2.21}, "birefringence_at_long_wavelengths": 0.314, "birefringence_at_589_nm": 0.364, "abbe_number": 13, "onset_of_direct_absorption_at_1_per_μm_eV": 3.14, "onset_above_band_gap_eV": 0.05, "onset_of_direct_absorption_at_10_per_μm_eV": 3.59, "direct_absorption_at_589_nm_per_μm": 0, "efficiency_of_an_ideal_solar_cell_0.5_μm_thick_by_direct_absorption_percent": 2.9}, "structure": {"cell": {"a": 25.429, "b": 5.791, "c": 9.162, "beta": 108.36}, "sites": [["Au", "4c", 0.1277, -0.0055, 0.1692], ["C", "4c", 0.0486, 0.1774, 0.6937], ["C", "4c", 0.0625, 0.1666, 0.8521], ["C", "4c", 0.0607, 0.4454, 0.2178], ["C", "4c", 0.0695, 1.0107, 0.6178], ["C", "4c", 0.1031, 0.8366, 0.7011], ["C", "4c", 0.1164, 0.8342, 0.8606], ["C", "4c", 0.1532, 0.6716, 0.9644], ["C", "4c", 0.1697, 0.2357, 0.4935], ["C", "4c", 0.1678, 0.7184, 0.1232], ["C", "4c", 0.1747, 0.4767, 0.9136], ["C", "4c", 0.2044, 0.5742, 0.2278], ["C", "4c", 0.2106, 0.3313, 0.019], ["C", "4c", 0.2258, 0.3802, 0.1756], ["N", "4c", 0.0808, 0.2727, 0.1933], ["N", "4c", 0.0957, 1.0002, 0.9317], ["N", "4c", 0.1681, 0.4153, 0.5493], ["H", "4c", 0.0225, 0.3182, 0.6343], ["H", "4c", 0.0481, 0.2928, 0.9178], ["H", "4c", 0.0601, 1.0153, 0.494], ["H", "4c", 0.12, 0.7063, 0.6434], ["H", "4c", 0.1638, 0.44, 0.7916], ["H", "4c", 0.2163, 0.606, 0.3504], ["H", "4c", 0.2269, 0.1797, 0.9789], ["H", "4c", 0.2541, 0.2664, 0.2582], ["S", "4c", 0.0308, 0.6777, 0.2463], ["S", "4c", 0.1758, 0.971, 0.4301]], "relaxed_in": "r²SCAN+rVV10", "starting_structure": "a measured one from the Crystallography Open Database"}, "ground_state": {"method": "r²SCAN+rVV10", "program": "dft", "energy_above_hull_meV_per_atom": 286, "magnetic_order": "none"}, "notes_on_the_results": {"notes": ["Every transition is moved up by 0.83 eV, which makes the least direct gap 3.12 eV, as in HSE06. The band gap in HSE06 is 3.09 eV, and without phonons nothing is absorbed between the two.", "The transition across r²SCAN+rVV10's least direct gap, at the zone-boundary point k = (0.5, 0.5, −0.5), is weak: its Kane energy 2|p|²/m is 0.03 eV, as a mean over polarisations. Several states lie at each end, and the Kane energy is summed over those at one end. The first transition at that point whose mean Kane energy is 1 eV or more lies 1.60 eV higher.", "Some polarisation reaches 1 per μm at 3.12 eV, and at 3.23 eV all of them do, a spread of 0.12 eV. The first polarisation lies along b and the last at 37° from a, 90° apart.", "Up to 10 eV, the mean ε₂, smoothed by 0.1 eV, has 5 peaks, of which the lowest in energy and the most prominent are 1.3 at 3.7 eV, 4.6 at 4.3 eV, 6.5 at 5.1 eV and 6.5 at 6.6 eV.", "Sunlight (AM1.5G) offers 1.4 mA/cm² above the band gap of 3.09 eV, of which a film 500 nm thick on a mirror, with no reflection at its front, absorbs 1.2. With only the radiative loss of a perfect absorber with that gap, a film's efficiency would be 2.9%.", "The remaining notes are on the crystal's structure and ground state.", "Its volume ends 6% smaller than in the measured structure from which it began. The calculation leaves out thermal and zero-point expansion."]}, "run_times": {"this_property": ["HSE06 single point with band energies (54 atoms, 15 k-points, bands at 7 k-points): 70 s on 16 vCPUs (Intel Xeon).", "r²SCAN+rVV10 single point with independent-particle optics (54 atoms, 36 k-points, 251 bands, k·p interpolation between the k-points): 81 s on 16 vCPUs (Intel Xeon).", "r²SCAN+rVV10 single point with independent-particle optics (54 atoms, 36 k-points, 1 k-point for the optics, 73 empty bands): 59 s on 16 vCPUs (Intel Xeon).", "Together these used 56 vCPU-minutes."]}}